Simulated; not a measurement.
{"formula": "RbAuF6", "space_group": "R-3m", "property": "relaxed structure and formation energy", "method": {"name": "r²SCAN", "program": "our DFT code", "known_error": "On oxides and halides in our tests, it missed measured formation enthalpies by 0.07 eV per atom and volumes by 1% on average. Its competing phases and elements may have used any of our builds. Put on one zero, their energies agreed within 0.13 meV per atom in nine of ten, but about one magnetic run in fifty ended in another state."}, "notes": ["A learned potential took the relaxation's first steps, and DFT finished it. No distortion of lower symmetry was looked for, except any that an order of spins or orbitals brings, so the crystal may be unstable against one.", "The values with spin–orbit coupling rest on a further run, with no atom moved. All the others leave it out. In our tests on six compounds, our DFT code and VASP differed by 0.01 eV per atom on average in the coupling's effect on the formation energy.", "The hull is built from a list of measured and predicted phases of these elements, in the same method. Most of those were relaxed by a learned potential and then loosely by DFT, which in a few left the potential's cell as it was.", "In our tests the cohesive energies of 22 transition metals missed by 0.4 eV per atom on average, and a compound carries its elements' errors in proportion.", "The formation energy is relative to bcc Rb, fcc Au and F₂ molecules.", "In our tests on compounds of Rh, Ir, Pd, Pt or Au with oxygen or a halogen, the gap in r²SCAN was typically 30 to 50% narrower than HSE06's, which may itself be too wide."], "structure": {"cell": {"a": 7.774, "c": 7.549}, "sites": [["Rb", "3a", 0, 0, 0], ["Au", "3b", 0, 0, 0.5], ["F", "18h", 0.1137, 0.8863, 0.6512]], "relaxed_in": "r²SCAN", "before_relaxation": {"source": "a calculated one from the Alexandria database", "space_group": "R-3m", "cell": {"a": 7.949, "c": 7.756}, "sites": [["Rb", "3a", 0, 0, 0], ["Au", "3b", 0, 0, 0.5], ["F", "18h", 0.1134, 0.8866, 0.6507]]}}, "values": {"formation_energy_eV_per_atom": -1.701, "energy_above_hull_meV_per_atom": 6, "cohesive_energy_eV_per_atom": 2.88, "band_gap_eV": 2.83, "gap_is_direct": true, "least_direct_gap_eV": 2.83, "density_g_per_cm3": 5.0, "volume_Å3_per_atom": 16.46, "magnetic_order": "none", "formation_energy_with_spin_orbit_eV_per_atom": -1.735, "band_gap_with_spin_orbit_eV": 2.78, "least_direct_gap_with_spin_orbit_eV": 2.79, "dimensions_of_bonding": 3, "is_polar": false, "nearest_neighbours_Å": {"Au–F": 1.91, "Rb–F": 2.96}, "neighbours": {"Rb": "12 F (6 at 2.96 and 6 at 3.05 Å)", "Au": "6 F at 1.91 Å [AuF₆ octahedron]", "F": "1 Au at 1.91 Å and 2 Rb at 2.96 and 3.05 Å"}, "shortest_distances_of_other_pairs_Å": {"Rb–Au": 3.77}, "lowest_mixture_of_other_formulas": [{"formula": "Rb2AuF6", "space_group": "C2/m", "share_of_atoms": 0.562, "formation_energy_eV_per_atom": -2.069, "structure_is_from": "Alexandria"}, {"formula": "AuF5", "space_group": "P2_1/c", "share_of_atoms": 0.375, "formation_energy_eV_per_atom": -0.942, "structure_is_by_analogy": true}, {"formula": "F2", "space_group": "C2/c", "share_of_atoms": 0.062, "formation_energy_eV_per_atom": -0.048, "structure_is_from": "the Materials Project"}], "energy_above_that_mixture_meV_per_atom": -181}, "notes_on_the_results": {"notes": ["The crystal lies 6 meV per atom above another structure of this formula, one from our own calculations in space group R-3. That structure has a formation energy of −1.707 eV per atom and 15.6 Å³ per atom, and is listed with 8 atoms in its primitive cell. On its own mesh of k-points, that structure's gap is 2.9 eV in r²SCAN.", "The AuF₅ in the mixture lies 9 meV per atom below a measured form, which is in space group Pnma (COD 1510145).", "The relaxed crystal is itself among the listed phases, one built by analogy with a form of KAuF₆.", "No moments survive from a start with parallel spins.", "The band gap is direct, at the zone-boundary point k = (0.5, 0.5, 0). Here k is in the reciprocal axes of the conventional cell."]}, "run_times": {"relaxation_and_ground_state": ["The learned potential PET-MAD, first guess at the structure, which DFT may not use (8 atoms): 16 s on 4 vCPUs (AMD EPYC).", "Our DFT code, r²SCAN single point, 3 runs (8 atoms): from 3 s (54 k-points) to 7 s (108 k-points, spin-polarised) on 4 vCPUs (AMD EPYC), summing to 15 s.", "Our DFT code, r²SCAN relaxation (8 atoms, 108 k-points, 5 steps): 7 s on 4 vCPUs (AMD EPYC).", "Our DFT code, r²SCAN single point with band energies, 2 runs (8 atoms, 108 k-points): 3 s (bands at 6 k-points) and 5 s (bands at 62 k-points) on 4 vCPUs (AMD EPYC).", "Our DFT code, r²SCAN+SOC single point with band energies (8 atoms, 54 k-points, bands at 9 k-points): 5 s on 4 vCPUs (AMD EPYC).", "Together these used 3.4 vCPU-minutes."]}}